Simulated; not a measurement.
{"material": "amorphous SiO₂/largely crystalline HfO₂ with an oxide layer of 75% Th and 25% Mg", "family": "dipole layers between amorphous silica and largely crystalline hafnia", "design": {"dopant": "Th", "codopant": "Mg", "share": 25}, "added_cations_1e14_per_cm2": {"Mg": 1.81, "Th": 5.44}, "method": "Learned potentials made this structure. NEP89 quenched the two films, and PET-MAD relaxed them, and then, with every mass set to 25 u, melted the middle of the stack at 5000 K, held it at 3200 K for 4.5 ps, cooled it to 1400 K in 9 ps and then to 100 K, and relaxed it. r²SCAN at 500 eV (PAW, Γ point, dipole correction) then relaxed it for up to 12 steps, towards 0.12 eV/Å. Atoms tagged 0 stayed where the potentials put them, and those tagged 2 moved as one body. The undoped stacks' and crystalline oxides' values were calculated beforehand in the DFT code, with the same PAW files. A threshold shift is the vacuum step of a blank, which is the same stack with a layer of HfO₂, less this stack's.", "check_against_measurements": "This method missed its check: for six elements, differences between mean shifts were 0.32 V off, where 0.25 was allowed and predicting no change gives 0.44. That supports a large change's direction, and not its size. The other quantities are unchecked. No measured shift was compared for Th.", "limits": "There is no silicon channel, gate metal or fixed charge, and the layer was put at the interface by hand. The potentials have no explicit long-range electrostatics. PET-MAD's energies favour large dipoles more than r²SCAN's do, so it probably exaggerates differences between layers. The slab's free faces can set its gap. The melt's height is fixed by an assumed volume for each oxide, which the added thickness mostly repeats.", "note": "This is one small glass. Its step scatters from glass to glass by 0.6 to 1.2 V, depending on the layer, so only the mean of many is a prediction. A state's shares are as the DFT code divides it among the atoms, and another division would give other shares.", "zero_of_the_shifts": "The blank only adds HfO₂ to HfO₂, which should shift nothing, yet its vacuum step lies 0.26 ± 0.05 V from that of the stack with no layer, for an unknown cause. So the zero of these shifts is unsure by about that much, and those from the blank were mostly more negative than the measured ones.", "threshold_shift_of_all_cells_V": {"mean": -0.426, "standard_error": 0.066, "cells": 126, "mean_from_the_stack_with_no_layer": -0.151}, "r2SCAN": {"vacuum_step_hafnia_less_silica_eV": -0.467, "slab_gap_eV": 4.195, "highest_filled_state_shares": {"Si": 0.0, "O": 0.95, "Hf": 0.05, "Th": 0.0, "Mg": 0.0}, "lowest_empty_state_shares": {"Si": 0.01, "O": 0.48, "Hf": 0.32, "Th": 0.18, "Mg": 0.01}, "threshold_shift_V": -1.134, "largest_force_left_eV_per_angstrom": 0.11, "dopants": {"Mg": {"effective_coordination_number": 4.26, "oxygen_bond_angstrom": 2.042, "share_of_its_oxygens_on_Si": 0.14, "share_of_its_oxygens_on_Hf": 0.71}, "Th": {"effective_coordination_number": 5.65, "oxygen_bond_angstrom": 2.347, "share_of_its_oxygens_on_Si": 0.38, "share_of_its_oxygens_on_Hf": 0.66}}, "Si_O_Si_bridges": 42, "oxygens_on_one_Si": 12, "O_O_bonds": 0}, "structure_from_the_learned_potentials": {"cell_angstrom": [10.5, 10.5, 29.0], "elements": "Si Si Si Si O Si O O O O O O O O Si O Si O O O O Si Si O Si O Si Si O Si O Si O O Si O O Si Si O Si O O O Si O Si O O O O O O O O Si O O O Si O O O O O O Si O O O Si O O O O Hf Hf Hf O O Hf O Hf O Hf O O Hf O O Hf Hf O O Hf Hf O O Hf Hf O O O O Hf O O Hf O Hf O O Hf O O O O O O O Hf O O O O Hf Hf O O O O O Hf Hf O O O O O O O O Hf Hf Th O O O O Th O O Mg Th Mg Th O O O O O Th O O Th O", "tags": "1011010101001010100110011001000000101001000111001101111100101101010111101222222221111221111221211111112211122121212122121112112122111222121222221111111111111111111111", "positions_angstrom": [[5.114, 10.428, 11.645], [0.029, 0.477, 6.12], [3.284, 2.241, 11.589], [1.337, 1.056, 9.702], [0.359, 4.674, 5.48], [10.123, 3.491, 10.602], [9.82, 3.483, 7.503], [0.286, 2.18, 9.996], [0.684, 6.24, 7.69], [6.704, 0.295, 11.535], [0.181, 1.954, 5.468], [3.672, 9.9, 7.772], [0.197, 7.34, 10.01], [10.15, 7.222, 5.491], [4.852, 3.721, 9.442], [7.643, 7.976, 5.569], [10.378, 6.031, 9.076], [6.54, 6.491, 7.367], [8.519, 3.264, 5.2], [4.593, 10.226, 10.137], [0.41, 9.143, 11.89], [5.299, 6.483, 8.379], [2.772, 0.63, 7.17], [4.676, 4.877, 16.264], [8.211, 10.255, 11.228], [7.267, 3.893, 7.422], [9.726, 9.904, 8.641], [0.969, 6.773, 13.595], [4.418, 3.445, 7.871], [9.18, 8.419, 5.996], [9.658, 9.838, 5.32], [4.358, 3.107, 6.301], [4.987, 6.878, 5.289], [2.139, 1.494, 8.398], [8.135, 6.382, 16.288], [1.559, 10.446, 6.328], [5.306, 3.896, 13.391], [0.732, 6.16, 6.06], [6.57, 6.749, 5.779], [5.047, 7.945, 9.047], [3.713, 6.039, 5.951], [9.44, 8.628, 7.615], [3.912, 6.239, 7.555], [6.051, 2.971, 10.188], [3.924, 9.101, 9.208], [1.882, 7.168, 12.221], [8.556, 4.02, 8.377], [9.779, 0.637, 7.564], [4.751, 9.233, 12.624], [9.605, 9.738, 14.133], [2.232, 6.563, 5.558], [4.613, 1.429, 12.104], [5.301, 5.315, 9.499], [8.3, 8.795, 11.963], [8.616, 3.398, 9.896], [9.604, 8.709, 12.907], [7.074, 5.351, 5.129], [8.817, 5.601, 8.7], [10.04, 3.407, 12.18], [9.993, 3.36, 5.891], [9.217, 7.564, 16.644], [2.267, 1.013, 11.04], [3.708, 4.437, 5.603], [0.629, 10.097, 9.446], [3.584, 1.677, 6.212], [2.501, 2.816, 12.85], [7.146, 3.866, 5.797], [3.553, 3.308, 10.391], [2.61, 8.518, 10.048], [8.478, 10.009, 9.643], [1.31, 8.087, 10.952], [5.812, 2.971, 5.567], [1.671, 4.098, 16.536], [0.792, 6.729, 23.818], [7.795, 6.728, 23.811], [4.295, 0.11, 22.341], [6.044, 2.774, 23.441], [7.794, 0.112, 22.342], [6.044, 4.245, 22.048], [9.546, 6.773, 21.856], [9.543, 2.774, 23.448], [0.458, 0.453, 15.938], [3.453, 8.5, 14.016], [6.791, 10.354, 16.561], [1.699, 2.024, 16.613], [6.046, 6.772, 21.855], [9.545, 4.245, 22.057], [8.209, 3.961, 18.301], [2.362, 6.228, 18.049], [4.295, 6.045, 20.181], [9.589, 4.068, 14.12], [7.795, 5.36, 22.338], [7.79, 3.922, 23.868], [0.981, 5.631, 20.263], [0.795, 5.362, 22.344], [5.29, 3.174, 17.065], [2.332, 10.17, 13.816], [0.458, 7.983, 19.116], [1.296, 4.617, 18.407], [2.545, 0.737, 19.534], [7.75, 7.78, 19.648], [1.631, 7.644, 14.784], [2.541, 1.525, 21.858], [2.543, 9.498, 22.057], [9.379, 1.06, 19.533], [7.573, 0.311, 20.122], [3.6, 2.395, 15.937], [0.792, 0.112, 22.344], [6.046, 1.522, 21.858], [6.251, 6.446, 19.495], [2.54, 6.776, 21.86], [9.912, 7.176, 13.317], [4.294, 5.36, 22.34], [8.063, 2.677, 19.819], [4.296, 6.727, 23.814], [5.905, 3.793, 18.914], [9.543, 9.496, 22.052], [4.295, 3.92, 23.867], [2.479, 0.299, 17.573], [6.045, 9.494, 22.051], [6.167, 1.856, 19.862], [1.978, 2.609, 18.711], [7.89, 5.291, 20.173], [0.794, 1.479, 23.819], [7.229, 2.923, 16.749], [9.444, 6.782, 19.739], [2.544, 2.774, 23.444], [7.37, 5.79, 17.661], [7.793, 9.17, 23.869], [0.791, 9.172, 23.869], [3.08, 9.023, 19.275], [5.371, 7.527, 18.032], [2.588, 7.162, 19.77], [2.543, 8.024, 23.445], [4.295, 9.169, 23.868], [0.794, 3.922, 23.871], [0.973, 5.202, 13.861], [7.794, 1.479, 23.818], [4.422, 0.577, 20.264], [4.293, 1.478, 23.813], [2.544, 4.246, 22.055], [9.544, 1.525, 21.862], [6.045, 8.023, 23.441], [9.543, 8.023, 23.442], [0.664, 0.948, 13.34], [9.147, 0.868, 11.866], [0.708, 0.335, 20.19], [0.565, 2.666, 14.813], [6.899, 6.751, 15.303], [0.48, 8.866, 17.057], [9.866, 5.182, 18.379], [9.449, 10.23, 18.003], [6.218, 5.647, 13.818], [3.209, 4.354, 14.552], [5.074, 6.815, 16.153], [8.55, 0.963, 16.084], [5.194, 1.435, 18.126], [8.957, 5.083, 15.713], [7.875, 4.738, 13.063], [9.65, 2.369, 17.879], [4.229, 8.695, 15.787], [4.942, 9.674, 17.66], [8.453, 2.335, 14.203], [0.391, 4.798, 10.014], [6.986, 2.884, 12.246], [4.259, 6.5, 14.132]]}, "structure_after_r2SCAN": {"cell_angstrom": [10.5, 10.5, 29.0], "elements": "Si Si Si Si O Si O O O O O O O O Si O Si O O O O Si Si O Si O Si Si O Si O Si O O Si O O Si Si O Si O O O Si O Si O O O O O O O O Si O O O Si O O O O O O Si O O O Si O O O O Hf Hf Hf O O Hf O Hf O Hf O O Hf O O Hf Hf O O Hf Hf O O Hf Hf O O O O Hf O O Hf O Hf O O Hf O O O O O O O Hf O O O O Hf Hf O O O O O Hf Hf O O O O O O O O Hf Hf Th O O O O Th O O Mg Th Mg Th O O O O O Th O O Th O", "tags": "1011010101001010100110011001000000101001000111001101111100101101010111101222222221111221111221211111112211122121212122121112112122111222121222221111111111111111111111", "positions_angstrom": [[5.211, 10.434, 11.578], [0.029, 0.477, 6.12], [3.346, 2.226, 11.557], [1.334, 1.033, 9.68], [0.359, 4.674, 5.48], [10.175, 3.457, 10.541], [9.82, 3.483, 7.503], [0.244, 2.131, 9.888], [0.684, 6.24, 7.69], [6.792, 0.333, 11.492], [0.181, 1.954, 5.468], [3.672, 9.9, 7.772], [0.232, 7.314, 10.002], [10.15, 7.222, 5.491], [4.886, 3.714, 9.421], [7.643, 7.976, 5.569], [10.383, 6.019, 9.07], [6.54, 6.491, 7.367], [8.519, 3.264, 5.2], [4.649, 10.253, 10.085], [0.457, 9.124, 11.833], [5.299, 6.483, 8.379], [2.772, 0.63, 7.17], [5.007, 4.943, 16.039], [8.284, 10.243, 11.227], [7.267, 3.893, 7.422], [9.726, 9.904, 8.641], [1.062, 6.744, 13.523], [4.418, 3.445, 7.871], [9.18, 8.419, 5.996], [9.658, 9.838, 5.32], [4.358, 3.107, 6.301], [4.987, 6.878, 5.289], [2.139, 1.494, 8.398], [8.349, 6.512, 16.083], [1.559, 10.446, 6.328], [5.423, 3.937, 13.228], [0.732, 6.16, 6.06], [6.57, 6.749, 5.779], [5.073, 7.949, 9.036], [3.713, 6.039, 5.951], [9.44, 8.628, 7.615], [3.912, 6.239, 7.555], [6.099, 2.921, 10.065], [3.961, 9.11, 9.194], [1.97, 7.164, 12.159], [8.556, 4.02, 8.377], [9.779, 0.637, 7.564], [4.941, 9.194, 12.52], [9.743, 9.746, 14.095], [2.232, 6.563, 5.558], [4.67, 1.408, 12.055], [5.313, 5.314, 9.494], [8.348, 8.795, 11.984], [8.638, 3.408, 9.9], [9.687, 8.706, 12.878], [7.074, 5.351, 5.129], [8.817, 5.601, 8.7], [10.196, 3.345, 12.108], [9.993, 3.36, 5.891], [9.451, 7.664, 16.409], [2.285, 1.038, 10.999], [3.708, 4.437, 5.603], [0.648, 10.068, 9.416], [3.584, 1.677, 6.212], [2.585, 2.766, 12.847], [7.146, 3.866, 5.797], [3.598, 3.322, 10.393], [2.649, 8.533, 10.02], [8.483, 9.981, 9.636], [1.357, 8.076, 10.91], [5.812, 2.971, 5.567], [1.867, 4.212, 16.31], [1.199, 6.927, 23.581], [8.202, 6.927, 23.574], [4.702, 0.308, 22.103], [6.451, 2.973, 23.204], [8.202, 0.31, 22.105], [6.452, 4.443, 21.811], [9.954, 6.972, 21.618], [9.951, 2.972, 23.21], [0.785, 0.47, 15.692], [3.585, 8.434, 13.823], [6.96, 10.409, 16.097], [1.786, 2.134, 16.522], [6.453, 6.971, 21.618], [9.952, 4.443, 21.819], [8.617, 4.139, 17.998], [2.821, 6.306, 17.82], [4.703, 6.212, 19.964], [9.679, 4.1, 13.986], [8.202, 5.558, 22.1], [8.198, 4.12, 23.631], [1.38, 5.815, 20.025], [1.202, 5.56, 22.106], [5.601, 3.256, 16.885], [2.461, 10.075, 13.556], [0.849, 8.109, 18.82], [1.682, 4.753, 18.203], [2.924, 0.914, 19.343], [8.185, 7.952, 19.423], [1.76, 7.591, 14.707], [2.948, 1.724, 21.621], [2.95, 9.696, 21.82], [9.778, 1.191, 19.272], [7.985, 0.472, 19.914], [3.776, 2.53, 15.815], [1.2, 0.31, 22.106], [6.453, 1.72, 21.62], [6.66, 6.672, 19.291], [2.948, 6.974, 21.622], [10.007, 7.174, 13.282], [4.702, 5.559, 22.102], [8.462, 2.799, 19.448], [4.703, 6.925, 23.576], [6.178, 3.851, 18.703], [9.951, 9.695, 21.814], [4.702, 4.118, 23.629], [2.709, 0.458, 17.403], [6.452, 9.692, 21.814], [6.555, 1.968, 19.619], [2.384, 2.797, 18.566], [8.273, 5.447, 19.919], [1.201, 1.678, 23.581], [7.568, 2.98, 16.585], [9.854, 6.928, 19.516], [2.951, 2.972, 23.206], [7.64, 5.92, 17.48], [8.2, 9.369, 23.631], [1.198, 9.37, 23.632], [3.492, 9.168, 19.034], [5.728, 7.704, 17.812], [3.009, 7.302, 19.519], [2.95, 8.222, 23.208], [4.702, 9.367, 23.63], [1.202, 4.12, 23.634], [1.07, 5.171, 13.729], [8.202, 1.677, 23.58], [4.813, 0.74, 20.044], [4.701, 1.676, 23.575], [2.952, 4.445, 21.817], [9.951, 1.723, 21.624], [6.452, 8.221, 23.204], [9.95, 8.221, 23.204], [0.825, 0.945, 13.255], [9.28, 0.818, 11.821], [1.089, 0.498, 19.966], [0.48, 2.66, 14.75], [7.106, 6.848, 15.103], [0.775, 8.95, 16.757], [10.252, 5.346, 18.149], [9.718, 10.388, 17.741], [6.37, 5.697, 13.67], [3.408, 4.385, 14.445], [5.282, 6.883, 16.015], [8.749, 1.02, 15.847], [5.591, 1.482, 17.878], [9.125, 5.135, 15.61], [8.009, 4.784, 12.902], [10.239, 2.513, 17.628], [4.279, 8.687, 15.62], [5.164, 9.805, 17.342], [8.427, 2.387, 14.016], [0.43, 4.762, 9.947], [7.076, 2.897, 12.152], [4.425, 6.511, 13.944]]}, "run_times": ["melt and quench of 2 cells with the learned potential PET-MAD, 64 runs (166 atoms): 3,061 to 6,061 s each on 4 vCPUs (AMD EPYC, Intel Xeon).", "r²SCAN relaxation, 127 runs (166 atoms): 162 to 914 s each on 16 vCPUs (AMD EPYC, Intel Xeon).", "HSE06 single point, 4 runs (166 atoms): 492 to 948 s each on 16 vCPUs (AMD EPYC, Intel Xeon)."]}